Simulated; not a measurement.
{"formula": "NiCu", "space_group": "P4/mmm", "property": "pair of antisites", "of": {"defect": "Cu and Ni on each other's sites", "charge": 0}, "method": {"name": "r²SCAN supercell, relaxed in a fixed cell", "program": "our DFT code", "known_error": "It wasn't checked against measurement; in seven tests a larger cell changed it by up to 0.34 eV, and may change it by more where the two atoms aren't neighbours or leave their sites."}, "notes": ["Those differ slightly, which adds to the error of any difference between the runs, and can by itself fail a check.", "Two nearby atoms of unlike elements, from among Cu and Ni, were exchanged in a ferromagnetic supercell of 64 atoms that repeats every 9.9 Å, and all atoms were relaxed in the fixed cell."], "caution": "The crystal's structure or ground state is in some doubt; see the notes after the results.", "structure": {"cell": {"a": 2.484, "c": 3.531}, "sites": [["Ni", "1a", 0, 0, 0], ["Cu", "1d", 0.5, 0.5, 0.5]], "relaxed_in": "r²SCAN", "starting_structure": "an ordered model of a disordered alloy, made by putting other elements into a structure from the Materials Project or the Crystallography Open Database and relaxing it with the learned potential PET-OMat"}, "values": {"energy_to_exchange_two_nearby_atoms_eV": -0.31}, "ground_state": {"method": "r²SCAN", "program": "our DFT code", "energy_above_hull_meV_per_atom": 80, "magnetic_order": "ferromagnetic"}, "repeats": [{"of": "a swap", "report": ["Swap, by VASP in r²SCAN, with the atoms where our DFT code left them: −0.34 eV.", "It ran on the relaxation's k-points, where it gave −0.37 eV, and takes the first calculation's correction for finer ones. Its own bands weren't checked for crowding by electrons or holes.", "The repeat keeps the first calculation's atoms and supercell, so it doesn't show whether a lower form was missed, or test the supercell's size."]}], "notes_on_the_results": {"notes": ["The pair is Cu–Ni (2.49 Å), whose exchange takes −0.31 eV. Since that is below zero, the crystal is lower with some atoms exchanged than in this order.", "The mean distance to the atoms that were nearest to each site goes from 2.49 to 2.48 Å with Ni on Cu's site (5 Cu and 7 Ni) and from 2.49 to 2.50 Å with Cu on Ni's site (5 Ni and 7 Cu).", "The exchanged atoms' moments: Ni +0.7 μB, against +0.4 on its own site. Each is counted in a sphere whose size follows the atom's shortest bond, so part of a change can come from that. It changes the crystal's net moment by +0.68 μB.", "A learned potential (PET-OMat) gave DFT its first guess, and found no other low minimum by pushing the atoms around this pair, leaving aside any in which it goes back.", "The remaining notes are on the crystal's structure and ground state.", "Another structure of this formula, one from the Materials Project in space group R-3m, lies 41 meV per atom below the crystal.", "DFT often gives a metal weak moments that the real one lacks, so this one's may not be real."]}, "run_times": {"this_property": ["The learned potential PET-OMat, relaxations of a supercell with an antisite pair (64 atoms, 1 defect position): 23 s on 16 vCPUs (AMD EPYC).", "Our DFT code, r²SCAN relaxation in a fixed cell, 2 runs (64 atoms, 3×3×3 k-mesh, spin-polarised): 4.3 min (5 steps) and 4.4 min (4 steps) on 16 vCPUs (AMD EPYC).", "Our DFT code, r²SCAN single point (64 atoms, 3×3×3 k-mesh, spin-polarised): 19 min on 16 vCPUs (AMD EPYC).", "Our DFT code, r²SCAN single point, 2 runs (64 atoms, 3×3×3 k-mesh, spin-polarised): 3.5 to 4.4 min each on 16 vCPUs (AMD EPYC).", "Our DFT code, r²SCAN single point, 2 runs (2 atoms, spin-polarised): 7 s (864 k-points) and 24 s (6,400 k-points) on 4 vCPUs (AMD EPYC).", "Our DFT code, r²SCAN single point (64 atoms, 200 k-points, spin-polarised): 8.1 min on 32 vCPUs (AMD EPYC).", "Together these used 14 vCPU-hours.", "Its runs, timed or not, include those on the perfect crystal."]}}